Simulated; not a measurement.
{"formula": "LaAgSeS", "space_group": "R-3m", "property": "orbital make-up of the electronic states", "method": {"name": "r²SCAN+rVV10, with Löwdin's projections of the states", "program": "our DFT code", "known_error": "In our tests on 61 crystals, our DFT code and VASP agreed within 0.05 eV on a centre and 1 point on a share nine times in ten, but another choice of orbitals often changes a share by 10 to 60% of itself, and typically moves a centre by 0.1 eV, or by 0.3 for an early metal's d and 0.7 for a metal's p."}, "notes": ["Our DFT code projects the states on free atoms' orbitals, made orthogonal by Löwdin's method, and our own script averages over energy, so counts and shares are approximate.", "A shell's centre is the mean energy of the middle 80% of its filled states, over all its element's atoms, and its marks are the means around their 10% and 90% points. Its count includes its share of the bonds, so a formally empty shell has one too.", "Energies are from the valence-band top, and states are counted down to −12 eV, or −17 for La 5d, Se 4p and S 3p. A shell may have gaps between its marks, so its centre is a mean and needn't be a level. Weight in a distant band can pull a mark far out, and the centre too.", "The shares of the highest filled and the lowest empty state are means over any states that are degenerate with them. Those within 0.3 eV can differ, since a flatter band nearby can outweigh that state.", "The d shell of La is wide enough to take in part of the neighbours' states, so its weight in the filled states can be too high.", "The f shell of La is empty in the free atom, so its count is mixed in from other states, and its weight in the filled states depends much on the projection.", "r²SCAN puts the empty f levels of La too low, so their share of the lowest empty states can be too high.", "These states are calculated without spin–orbit coupling, which would split Se 4p.", "The remaining notes are on the crystal's structure and ground state.", "r²SCAN+rVV10 puts Cu's and Ag's filled d levels too high, so such a compound's gap is typically 0.6 to 1.1 eV too narrow, and can close."], "caution": "Some of these results are doubtful; see the notes after them.", "values": {"filled_shells": {"Ag 4d": {"electrons_per_atom": 9.9, "centre_eV": -3.23, "lower_mark_eV": -4.2, "upper_mark_eV": -1.6}, "La 5d": {"electrons_per_atom": 1.8, "centre_eV": null, "lower_mark_eV": null, "upper_mark_eV": -0.9}, "La 4f": {"electrons_per_atom": 0.2, "centre_eV": -1.32, "lower_mark_eV": -4.1, "upper_mark_eV": -0.3}, "Se 4p": {"electrons_per_atom": 4.9, "centre_eV": -2.28, "lower_mark_eV": -4.2, "upper_mark_eV": -0.4}, "S 3p": {"electrons_per_atom": 4.7, "centre_eV": -1.96, "lower_mark_eV": -3.5, "upper_mark_eV": -0.6}}, "shares_within_0.3_eV_of_the_valence_band_top_percent": {"Se 4p": 53, "Ag 4d": 19, "S 3p": 18, "La 4f": 4, "La 5d": 3, "the rest": 3}, "shares_within_0.3_eV_of_the_conduction_band_bottom_percent": {"La 5d": 23, "Se 4p": 10, "La 4f": 5, "Ag 4d": 1, "S 3p": 1, "the rest": 60}, "shares_of_the_highest_filled_state_percent": {"Se 4p": 52, "S 3p": 23, "Ag 4d": 16, "La 4f": 4, "La 5d": 3, "the rest": 2}, "shares_of_the_lowest_empty_state_percent": {"Se 4p": 15, "La 5d": 4, "La 4f": 2, "the rest": 79}}, "structure": {"cell": {"a": 4.573, "c": 33.375}, "sites": [["Ag", "6c", 0, 0, 0.1937], ["La", "6c", 0, 0, 0.3908], ["Se", "6c", 0, 0, 0.1124], ["S", "6c", 0, 0, 0.3025]], "relaxed_in": "r²SCAN+rVV10", "starting_structure": "a calculated one from the Alexandria database"}, "ground_state": {"method": "r²SCAN+rVV10", "program": "our DFT code", "energy_above_hull_meV_per_atom": 41, "magnetic_order": "none"}, "notes_on_the_results": {"notes": ["Part of La 5d lies far down, among the s bands, which pull its lower mark down to −11.5 eV, and can pull its centre too, which comes out at −3.33 eV, so neither is given as a value.", "The rest of the states lies in shells that aren't named, such as most elements' outer s, or in no orbital, as between the atoms. At the conduction-band bottom it is so large that the named shells are a poor description. Most metals' empty p shells aren't projected on, so their neighbours' counts and shares take in part of that weight."]}, "run_times": {"this_property": ["Our DFT code, r²SCAN+rVV10 single point with density of states (8 atoms, 7×7×7 k-mesh, 14×14×14 k-mesh for the density of states): 25 s on 16 vCPUs (AMD EPYC)."]}}